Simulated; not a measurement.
{"formula": "AgZn", "space_group": "Pm-3m", "property": "surface energy and work function", "of": {"face": "(1 0 0)", "termination": "half a plane of Zn, with Ag at 1.57 Å beneath it as cut"}, "method": {"name": "r²SCAN on a slab", "program": "dft", "known_error": "In our r²SCAN tests, work functions were 0.2 eV too low on average and up to 0.7 (37 faces of 16 crystals), and five elements' mean surface energies within 21% of measurement; compounds' are untested."}, "notes": ["The surface stress is rough: in our test on one face of a metal, it went from 0.8 to 1.9 N/m with the mesh and the thickness.", "The cut leaves half of one plane on each side, and a face that ends in a whole plane can have very different values.", "The cut breaks 40.6 Ag–Zn (2.72 Å), 20.3 Zn–Zn (3.14 Å) and 10.1 Ag–Ag (3.14 Å) bonds per nm², for the two new faces together.", "The slab is bare and stoichiometric. A learned potential (PET-OMat) chose its cut and starting positions, from which r²SCAN relaxed it. A reconstruction may have been missed, and no other thickness was tried.", "The remaining notes are on the crystal's structure and ground state.", "A real form can lie above another if it is made at high pressure or temperature. DFT can also misrank two forms, as r²SCAN puts rutile above anatase, and hcp Co above bcc."], "values": {"surface_energy_J_per_m2": 1.22, "work_function_eV": 4.13, "tensile_surface_stress_averaged_over_directions_N_per_m": 1.2, "outer_atoms_move_out_from_slab_middle_A": {"Zn": -0.27}}, "structure": {"cell": {"a": 3.141}, "sites": [["Ag", "1a", 0, 0, 0], ["Zn", "1b", 0.5, 0.5, 0.5]], "relaxed_in": "r²SCAN", "starting_structure": "a measured one from the Crystallography Open Database", "slab": {"atoms": 20, "thickness_A": 15.7, "surface_cell": {"a": 3.14, "b": 6.28, "gamma": 90.0}}}, "ground_state": {"method": "r²SCAN", "program": "dft", "energy_above_hull_meV_per_atom": 17, "magnetic_order": "none"}, "notes_on_the_results": {"notes": ["Another cut of this face gives 1.19 J/m², as the mean of its two sides.", "The remaining notes are on the crystal's structure and ground state.", "Another structure of this formula, one from the Materials Project in space group Pm, lies 8 meV per atom below the crystal."]}, "run_times": {"this_property": ["The learned potential PET-OMat, first guess at the structure, which DFT may not use (2 atoms): 11 s on 4 vCPUs (AMD EPYC).", "The learned potential PET-OMat, screening and relaxations of candidate slabs, 3 runs (at most 112 atoms): from 35 s (1 face) to 2.4 min (7 faces) on 16 vCPUs (AMD EPYC), summing to 3.7 min.", "r²SCAN relaxation in a fixed cell, 6 runs (cell with vacuum): from 13 s (10 atoms, 144 k-points, 5 steps) to 59 s (36 atoms, 45 k-points, 7 steps) on 16 vCPUs (AMD EPYC), summing to 2.9 min.", "r²SCAN single point, 5 runs (cell with vacuum): from 14 s (14 atoms, 234 k-points) to 55 s (36 atoms, 104 k-points) on 16 vCPUs (AMD EPYC), summing to 2.7 min.", "r²SCAN single point, 6 runs: from 10 s (2 atoms, 6,804 k-points) to 59 s (4 atoms, 3,744 k-points) on 4 vCPUs (AMD EPYC), summing to 2.8 min.", "Together these used 2.7 vCPU-hours.", "These runs were for 6 cuts of its faces together."]}}